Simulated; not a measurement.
{"material": "amorphous In₄₉Ga₁₉Sn₁₈Zn₁₄ oxide", "nominal_atomic_percent": {"Ga": 7.54, "In": 19.44, "O": 60.32, "Sn": 7.14, "Zn": 5.56}, "how_its_cells_were_made": "The learned potential PET-MAD-S 1.6 cooled 6 melts of about 99 atoms (starting temperature 2900 to 3500 K) at 65 to 77 K/ps, with its pressure corrected to DFT's, to 45% of their starting temperature, and then to 300 K in a few ps. VASP, in r²SCAN+rVV10 without spin, then relaxed each glass's atoms and volume at 0 K. Springs kept the hot anions from pairing. So fast a quench leaves more disorder than a real glass has, and the composition may really crystallise or unmix.", "cell": "Number 3 of 6. One cell's values scatter about the glass's.", "atoms_in_the_cell": {"Ga": 7, "In": 19, "O": 59, "Sn": 7, "Zn": 6}, "structure": {"method": "A learned potential's quench, last relaxed in r²SCAN+rVV10 by our DFT code.", "cubic_cell_side_angstrom": 10.764, "positions_angstrom": {"Ga": [[4.2, 6.28, 1.45], [8.61, 1.83, 3.64], [9.86, 4.41, 9.37], [8.0, 9.02, 10.34], [1.7, 5.16, 0.83], [3.22, 3.24, 5.77], [9.37, 6.6, 0.85]], "In": [[1.97, 8.59, 2.38], [1.88, 2.99, 8.64], [6.59, 6.09, 10.14], [6.46, 5.28, 5.6], [5.73, 2.15, 4.25], [0.63, 1.06, 5.42], [3.87, 8.7, 9.94], [10.3, 0.11, 8.62], [6.56, 8.35, 2.72], [2.6, 2.34, 2.9], [0.08, 2.36, 0.67], [7.13, 5.34, 2.57], [3.37, 6.34, 4.38], [8.71, 2.96, 6.7], [4.54, 3.05, 0.37], [0.67, 5.47, 6.77], [8.59, 7.26, 7.44], [8.45, 10.19, 5.39], [5.42, 3.32, 8.11]], "O": [[9.85, 0.45, 4.03], [7.99, 5.24, 6.99], [4.59, 10.38, 6.19], [5.41, 10.12, 3.29], [9.93, 8.13, 5.87], [3.12, 4.29, 4.26], [2.53, 6.53, 2.21], [0.45, 6.43, 0.48], [3.24, 8.37, 4.04], [7.25, 2.48, 8.0], [8.68, 5.41, 10.32], [0.04, 8.3, 2.95], [6.34, 4.38, 0.78], [7.44, 1.29, 5.13], [6.93, 9.63, 0.95], [10.46, 3.74, 7.69], [1.04, 2.68, 4.29], [4.67, 2.09, 2.25], [7.41, 7.74, 9.14], [3.5, 4.81, 0.58], [9.11, 2.72, 10.2], [4.08, 10.3, 0.67], [10.39, 6.38, 8.39], [9.75, 0.87, 6.75], [6.62, 3.99, 3.98], [9.66, 8.32, 0.03], [5.27, 6.54, 2.94], [7.46, 8.85, 6.56], [2.48, 6.93, 9.28], [4.59, 8.11, 8.12], [9.2, 3.28, 4.76], [0.83, 4.08, 10.14], [5.02, 7.33, 0.24], [2.14, 6.96, 6.34], [4.78, 6.41, 5.96], [9.43, 2.9, 2.23], [1.87, 10.21, 5.79], [2.9, 10.37, 9.08], [8.39, 9.04, 3.52], [5.09, 3.4, 6.1], [5.23, 5.31, 8.67], [0.88, 1.33, 9.52], [1.84, 8.89, 0.28], [2.31, 10.72, 2.94], [0.03, 5.69, 4.79], [7.24, 1.52, 2.41], [7.58, 6.63, 4.32], [9.43, 5.7, 2.58], [2.4, 2.06, 0.8], [7.55, 7.0, 1.31], [0.19, 0.28, 1.05], [3.87, 2.6, 9.21], [6.17, 1.67, 10.7], [2.21, 1.97, 6.81], [8.44, 10.5, 9.33], [1.11, 3.93, 2.05], [3.71, 1.62, 4.63], [0.38, 9.05, 8.25], [2.61, 4.55, 7.27]], "Sn": [[3.62, 10.28, 4.44], [0.65, 7.71, 9.71], [3.69, 6.37, 7.71], [9.5, 7.27, 4.08], [10.53, 4.14, 3.52], [5.72, 0.4, 1.5], [2.14, 0.19, 0.12]], "Zn": [[5.66, 8.96, 6.86], [3.11, 0.2, 7.32], [7.72, 2.9, 0.94], [1.05, 8.57, 6.41], [7.66, 1.42, 9.5], [10.04, 10.03, 2.44]]}}, "density": {"method": "The volume that VASP's r²SCAN+rVV10 gave after the learned potential's quench.", "known_error": "It was 4% from the measured density (root mean square) in 45 oxide glasses and dense films.", "g_per_cm3": 6.44}, "thermal_conductivity": {"method": "Calculated by the harmonic theory of Allen and Feldman, in r²SCAN+rVV10 without spin, by our plane-wave PAW DFT code. That relaxed the cell's atoms again at its volume, to 0.003 eV/Å, and found its force constants by perturbation theory, at 500 eV and Γ. They were interpolated to 4×4×4 wavevectors, with the long-ranged forces of the Born charges. A mode's diffusivity sums its couplings to the others by the heat flux, and we gave that sum's delta function a Gaussian's standard deviation of 1 meV, which is four spacings of the lower half of the modes. The modes have Bose–Einstein statistics, and the structure is frozen at every temperature. Anharmonicity, the long free paths of sound waves, any electrons' heat and a film's interfaces are left out.", "known_error": "It usually reads low, and it failed its check on films. For about 55 bulk oxide glasses at room temperature, it gave a median 0.8 of the measured value, and 0.65 to 1.1 for eight in ten. About a quarter of those were measured as diffusivities, which we multiplied by our own heat capacities. For 19 oxide and nitride films the median was 0.8 too, but that range was 0.5 to 1.6, and it predicted the changes between one laboratory's films no better than assuming none. In–Zn and In–Ga–Zn oxides read 0.45 to 0.75, and no oxide of Hf or Zr could be checked. Other temperatures are nearly unchecked, and the cold values can be much lower still, as Si₃N₄'s was at 100 K.", "at_300_k_w_per_m_k": 0.806, "along_x_y_and_z_at_300_k_w_per_m_k": [0.797, 0.811, 0.809], "by_temperature_w_per_m_k": {"100 K": 0.457, "150 K": 0.599, "200 K": 0.695, "250 K": 0.761, "300 K": 0.806, "400 K": 0.86, "500 K": 0.889, "600 K": 0.907}}, "dielectric_response": {"method": "Perturbation theory in r²SCAN+rVV10 by our DFT code, on a shifted 2×2×2 mesh, with the ions' part from the harmonic modes at Γ. One soft mode can dominate that part in a cell.", "known_error": "These weren't themselves checked against measurements. In 356 oxide cells both constants were a median 2% above those of a method in VASP, whose static constant erred by about 25% against measured oxides. That one was 1.6 to 1.8 times too high for five of nine films with much La or Zr, and only 0.4 to 0.6 of the four highest measured constants, those of Nb₂O₅, SrTa₂O₆, LaLuO₃ and a bismuth borate.", "electronic_dielectric_constant": 4.28, "static_dielectric_constant": 17.1, "mean_born_charges_e": {"Ga": 2.99, "In": 3.28, "O": -2.11, "Sn": 4.07, "Zn": 2.16}}, "run_times": ["r²SCAN+rVV10 relaxation, perturbation theory with a field and Allen–Feldman sums in our DFT code (98 atoms): 629 s on 16 vCPUs (AMD EPYC)."]}